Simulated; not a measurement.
{"formula": "Sc4Rh2Ga", "space_group": "R-3m", "property": "relaxed structure and formation energy", "method": {"name": "r²SCAN", "program": "dft", "known_error": "On alloys and other crystals with few anions or none in our tests, it missed measured formation enthalpies by 0.05 eV per atom and volumes by 1.5% on average. Its competing phases and elements may have used any of our builds. Put on one zero, their energies agreed within 0.13 meV per atom in nine of ten, but about one magnetic run in fifty ended in another state."}, "notes": ["A learned potential took the relaxation's first steps, and DFT finished it. No distortion of lower symmetry was looked for, except any that an order of spins or orbitals brings, so the crystal may be unstable against one.", "The hull is built from a list of measured and predicted phases of these elements, in the same method. Most of those were relaxed by a learned potential and then loosely by DFT, which in a few left the potential's cell as it was.", "In our tests the cohesive energies of 22 transition metals missed by 0.4 eV per atom on average, and a compound carries its elements' errors in proportion.", "The states at the Fermi level are averaged over about 0.1 eV.", "A label such as Sc1 counts that element's sites, in the structure's order.", "The formation energy is relative to hcp Sc (ferromagnetic in r²SCAN, unlike the real metal; the moments lower that metal by about 40 meV per Sc atom), fcc Rh and α-Ga.", "Our list of phases has no other structure of this formula, so none was compared."], "values": {"formation_energy_eV_per_atom": -0.76, "energy_above_hull_meV_per_atom": 96, "cohesive_energy_eV_per_atom": 5.02, "band_gap_eV": 0.0, "states_at_fermi_level_per_eV_per_atom": 0.55, "unenhanced_sommerfeld_coefficient_mJ_per_K2_per_mol_of_atoms": 1.29, "density_g_per_cm3": 5.65, "volume_Å3_per_atom": 19.12, "magnetic_order": "none", "dimensions_of_bonding": 3, "is_polar": false, "nearest_neighbours_Å": {"Sc–Rh": 2.73, "Sc–Ga": 2.86}, "neighbours": {"Sc1": "4 Rh (1 at 2.73 and 3 at 2.87 Å), 1 Ga at 2.86 Å and 6 Sc (3 at 3.10 and 3 at 3.19 Å)", "Sc2": "4 Rh (3 at 2.73 and 1 at 2.84 Å), 3 Ga at 2.86 Å and 6 Sc (3 at 3.19 and 3 at 3.42 Å)", "Rh": "8 Sc (4 at 2.73, 1 at 2.84 and 3 at 2.87 Å) and 3 Ga at 3.18 Å", "Ga": "8 Sc at 2.86 Å and 6 Rh at 3.18 Å"}, "lowest_mixture_of_other_formulas": [{"formula": "ScRh", "space_group": "Pm-3m", "share_of_atoms": 0.514, "formation_energy_eV_per_atom": -1.075, "structure_is_from": "the Materials Project"}, {"formula": "Sc8RhGa3", "space_group": "P6_3mc", "share_of_atoms": 0.343, "formation_energy_eV_per_atom": -0.615, "structure_is_by_analogy": true}, {"formula": "Sc3Ga2", "space_group": "I4/mcm", "share_of_atoms": 0.143, "formation_energy_eV_per_atom": -0.643, "structure_is_from": "the Materials Project"}], "energy_above_that_mixture_meV_per_atom": 96}, "structure": {"cell": {"a": 4.587, "c": 22.036}, "sites": [["Sc", "6c", 0, 0, 0.1299], ["Sc", "6c", 0, 0, 0.3825], ["Rh", "6c", 0, 0, 0.2538], ["Ga", "3a", 0, 0, 0]], "relaxed_in": "r²SCAN", "before_relaxation": {"source": "a calculated one from the Alexandria database", "space_group": "R-3m", "cell": {"a": 4.611, "c": 22.101}, "sites": [["Sc", "6c", 0, 0, 0.13], ["Sc", "6c", 0, 0, 0.3825], ["Rh", "6c", 0, 0, 0.2536], ["Ga", "3a", 0, 0, 0]]}}, "notes_on_the_results": {"notes": ["No lower state came from starting with parallel spins."]}, "run_times": {"relaxation_and_ground_state": ["The learned potential PET-MAD, first guess at the structure, which DFT may not use (7 atoms): 15 s on 4 vCPUs (AMD EPYC).", "r²SCAN single point, 5 runs (7 atoms): from 9 s (256 k-points, light settings) to 23 s (864 k-points) on 4 vCPUs (Intel Xeon), summing to 76 s.", "r²SCAN relaxation (7 atoms, 320 k-points, 5 steps): 16 s on 4 vCPUs (AMD EPYC).", "r²SCAN single point with band energies (7 atoms, 392 k-points, bands at 168 k-points): 29 s on 4 vCPUs (Intel Xeon).", "Together these used 9.1 vCPU-minutes."]}}